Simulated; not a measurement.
{"formula": "NiMn2N2", "space_group": "I4/mmm", "property": "band gap", "method": {"name": "HSE06, without phonons or spin–orbit coupling", "program": "dft", "known_error": "In our tests HSE06 left no gap in two magnets that are measured to have one of about 1 eV or more."}, "notes": ["The calculation keeps the crystal's symmetry, so it could miss a gap that needs orbitals or charges to order, or atoms to pair.", "The remaining notes are on the crystal's structure and ground state.", "r²SCAN can give a metal moments that are too large, or that the real one lacks, and can choose the wrong order.", "r²SCAN's large moments on Mn made several metals' volumes over 5% too large in our tests."], "caution": "The crystal's structure or ground state is in some doubt; see the notes after the results.", "structure": {"cell": {"a": 2.874, "c": 11.785}, "sites": [["Ni", "2a", 0, 0, 0], ["Mn", "4e", 0, 0, 0.3475], ["N", "4e", 0, 0, 0.1587]], "relaxed_in": "r²SCAN", "starting_structure": "a calculated one from the Materials Project"}, "values": {"band_gap_eV": 0.0}, "ground_state": {"method": "r²SCAN", "program": "dft", "energy_above_hull_meV_per_atom": 0, "band_gap_eV": 0.0, "magnetic_order": "ferrimagnetic"}, "notes_on_the_results": {"notes": ["The remaining notes are on the crystal's structure and ground state.", "The crystal's relaxation began in space group Pmmn with 10 atoms in the primitive cell, and ended within 0.03 Å of the higher symmetry of space group I4/mmm.", "In its magnetic order, a distortion strains the crystal by up to 0.4%, which is averaged out in the structure that is given."]}, "run_times": {"this_property": ["HSE06 single point with band energies, 2 runs (10 atoms, 300 k-points, bands at 7 k-points, spin-polarised): 39 to 71 s each on 16 vCPUs.", "PBEsol+U single point, 2 runs (10 atoms, 36 k-points, spin-polarised): 5 s each on 4 vCPUs.", "PBEsol+U search for the lowest filling of the orbitals (10 atoms, 36 k-points, spin-polarised, light settings): 18 s on 4 vCPUs (Intel Xeon 6975P-C).", "Together these used 31 vCPU-minutes."]}}